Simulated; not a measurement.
{"formula": "Mg2SiO4", "space_group": "Pnma", "property": "relaxed structure and ground state", "method": {"name": "revPBE+D3", "program": "dft", "in_general": "The crystal is relaxed with density functional theory in a plane-wave PAW code, using revPBE+D3, with spin. That is revPBE, a GGA functional, with the D3(BJ) correction for dispersion forces. DFT starts from a learned potential's guess (PET-MAD or PET-OMat) where that lies near the starting structure, and from the starting structure too where the guess goes far. A few collinear magnetic orders are tried wherever a moment survives, and the relaxation keeps the starting symmetry unless such an order lowers it. All this is at 0 K, for perfectly ordered crystals, without zero-point energy, spin–orbit coupling or a Hubbard U."}, "values": {"volume_Å3_per_atom": 10.37, "density_g_per_cm3": 3.22, "formation_energy_eV_per_atom": -2.835, "band_gap_eV": 4.98, "least_direct_gap_eV": 4.98, "magnetic_order": "none"}, "structure": {"cell": {"a": 10.173, "b": 5.983, "c": 4.769}, "sites": [["Mg", "4a", 0, 0, 0], ["Mg", "4c", 0.2231, 0.25, 0.4901], ["Si", "4c", 0.4059, 0.25, 0.9255], ["O", "4c", 0.0547, 0.25, 0.723], ["O", "4c", 0.4083, 0.25, 0.2663], ["O", "8d", 0.1639, 0.5315, 0.2749]], "relaxed_in": "revPBE+D3", "starting_structure": "a measured one from the Crystallography Open Database", "before_relaxation": {"space_group": "Pnma", "cell": {"a": 10.201, "b": 5.983, "c": 4.755}, "sites": [["Mg", "4a", 0, 0, 0], ["Mg", "4c", 0.2227, 0.25, 0.4915], ["Si", "4c", 0.406, 0.25, 0.9264], ["O", "4c", 0.0531, 0.25, 0.7211], ["O", "4c", 0.4084, 0.25, 0.2653], ["O", "8d", 0.1627, 0.5332, 0.2778]]}}, "measured": ["Measured at an unlisted temperature: a = 10.201 Å, b = 5.983 Å and c = 4.755 Å (Yamazaki and Toraya, Journal of Applied Crystallography, 1999; COD 9014297). The relaxed volume is the same. In the measured cell, the relaxed fractional coordinates put every atom within 0.03 Å of its measured place."], "notes_on_the_results": {"notes": ["Relaxed Mg₂SiO₄: space group Pnma, 28 atoms in the primitive cell, 10.37 Å³ per atom, 3.22 g/cm³", "Neighbours: Mg1 has 6 O (2 at 2.07, 2 at 2.09 and 2 at 2.13 Å) [MgO₆ octahedron, angles 76 to 104°]. Mg2 has 6 O at 2.04 to 2.21 Å [MgO₆ octahedron, angles 73 to 110°]. Si has 4 O (1 at 1.63, 2 at 1.65 and 1 at 1.67 Å) [SiO₄ tetrahedron, angles 102 to 116°]. O1 has 1 Si at 1.67 Å and 3 Mg (1 at 2.04 and 2 at 2.07 Å). O2 has 1 Si at 1.63 Å and 3 Mg (2 at 2.09 and 1 at 2.17 Å). O3 has 1 Si at 1.65 Å and 3 Mg (1 at 2.06, 1 at 2.13 and 1 at 2.21 Å). The shortest Mg–Si distance is 2.70 Å, Mg–Mg 2.99 Å and Si–Si 3.62 Å.", "Formation energy: −2.835 eV per atom, from hcp Mg (space group P6_3/mmc), Si (space group Fd-3m) and O₂ molecules.", "Magnetism: no moments survive from a start with parallel spins.", "Band gap (revPBE+D3): 4.98 eV, direct, at Γ."]}, "run_times": {"this_calculation": ["revPBE+D3 single point, 2 runs (28 atoms): 19 s (140 k-points) and 33 s (36 k-points, spin-polarised) on 4 vCPUs (Intel Xeon).", "revPBE+D3 relaxation (28 atoms, 36 k-points, 7 steps): 57 s on 4 vCPUs (Intel Xeon).", "revPBE+D3 single point with band energies (28 atoms, 36 k-points, bands at 72 k-points): 7 s on 16 vCPUs (AMD EPYC).", "revPBE+D3 single point with band energies (28 atoms, 36 k-points, bands at 4 k-points): 12 s on 4 vCPUs (Intel Xeon).", "s-dftd3, D3 dispersion energies at several volumes (28 atoms): 1 s on 4 vCPUs (AMD EPYC).", "Together these used 10 vCPU-minutes."]}}